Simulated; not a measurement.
{"series": "recombinative desorption, as the site changes (reaction: CH₃* + H* → CH₄(g); crystal: Ge; face: (001)-2×1; cover of the other sites: H; site's atoms: Ge and Sn)", "what_changes": "the site", "about": "These values are gathered from the members' own records, and the series may have further members that aren't given here. A pair of members is compared in the methods that have both. The methods disagree on it if two put it in opposite orders, each by more than any stated margin, and it's otherwise too close to tell if one is within that margin. Signs are counted likewise. A percentage is null where the mean size is within the margin. Agreement between methods doesn't show that they're right.", "quantities": [{"quantity": "the barrier from the lowest earlier minimum on the surface to the saddle, in eV", "methods_and_checks": ["Plane-wave PAW DFT on slabs in the DFT code, with no zero-point terms. A learned potential proposed the structures, r²SCAN+rVV10 converged them, and any other method is a single point on those. This sort of step missed our check against measurements. Against 6 measured barriers to the desorption of H₂ from Si, Ge and diamond, and of HCl and HBr from Ge, with zero-point terms added and the lowest of our mechanisms for each, r²SCAN+rVV10 was off by 0.33 eV on average (15% of their mean size), and too high in 4. On the same structures the error was 0.34 eV (15%) in HSE06-D3(BJ), 0.43 eV (19%) in rev-vdW-DF2, 0.49 eV (21%) in RPBE. Of 8 differences over 0.3 eV between those cases, r²SCAN+rVV10 had the right sign in 8, and was off by 0.63 eV (39%) on average. Most of the references rest on desorption peaks with an assumed prefactor, and are uncertain by about 15%. The largest misses, on diamond, are each for one mechanism. RPBE has no dispersion term, so can put a state that dispersion binds, as it does a large adsorbed molecule, far too high. The methods' agreement is therefore also counted without it. A value “on a cluster” is a hybrid's on the slab, corrected to the named method on a cluster that is cut from it, and so isn't independent of that hybrid's."], "members": [{"member": "at facing atoms of two dimer rows (Ge–CH₃ and Sn–H)", "r²SCAN+rVV10": 2.01, "HSE06-D3(BJ)": 2.18, "rev-vdW-DF2": 1.76, "RPBE": 1.93, "ωB97M-V on a cluster": 2.69}, {"member": "at neighbouring atoms of two dimers in one row (Ge–CH₃ and Sn–H)", "r²SCAN+rVV10": 2.23, "HSE06-D3(BJ)": 2.36, "rev-vdW-DF2": 1.94, "RPBE": 2.01, "ωB97M-V on a cluster": 2.68}, {"member": "at the two atoms of one dimer (Ge–CH₃ and Sn–H)", "note": "Its own record lists a doubt.", "r²SCAN+rVV10": 2.05, "HSE06-D3(BJ)": 2.1, "rev-vdW-DF2": 1.77, "RPBE": 1.82, "ωB97M-V on a cluster": 2.35}], "agreement": {"margin": 0.03, "all methods but RPBE and ωB97M-V on a cluster": {"on_each_member's_sign": {"agree": 3, "disagree": 0}, "on_each_pair's_order": {"agree": 2, "disagree": 1}}, "all methods": {"on_each_member's_sign": {"agree": 3, "disagree": 0}, "on_each_pair's_order": {"agree": 1, "disagree": 1, "too_close_to_tell": 1}}, "HSE06-D3(BJ) against r²SCAN+rVV10": {"on_each_member's_sign": {"agree": 3, "disagree": 0}, "on_each_pair's_order": {"agree": 2, "disagree": 1}, "mean_difference": 0.117, "mean_absolute_difference_as_percent_of_the_mean_size": 5.6, "mean_absolute_difference_in_changes_between_members_as_percent_of_their_mean_size": 54.5}, "rev-vdW-DF2 against r²SCAN+rVV10": {"on_each_member's_sign": {"agree": 3, "disagree": 0}, "on_each_pair's_order": {"agree": 2, "disagree": 0, "too_close_to_tell": 1}, "mean_difference": -0.273, "mean_absolute_difference_as_percent_of_the_mean_size": 13.0, "mean_absolute_difference_in_changes_between_members_as_percent_of_their_mean_size": 18.2}, "RPBE against r²SCAN+rVV10": {"on_each_member's_sign": {"agree": 3, "disagree": 0}, "on_each_pair's_order": {"agree": 2, "disagree": 1}, "mean_difference": -0.177, "mean_absolute_difference_as_percent_of_the_mean_size": 8.4, "mean_absolute_difference_in_changes_between_members_as_percent_of_their_mean_size": 68.2}, "ωB97M-V on a cluster against r²SCAN+rVV10": {"on_each_member's_sign": {"agree": 3, "disagree": 0}, "on_each_pair's_order": {"agree": 1, "disagree": 1, "too_close_to_tell": 1}, "mean_difference": 0.477, "mean_absolute_difference_as_percent_of_the_mean_size": 22.7, "mean_absolute_difference_in_changes_between_members_as_percent_of_their_mean_size": 172.7}}}, {"quantity": "the largest rise on the whole way from the reactants to the products, any desorption included, in eV", "methods_and_checks": ["Plane-wave PAW DFT on slabs in the DFT code, with no zero-point terms. A learned potential proposed the structures, r²SCAN+rVV10 converged them, and any other method is a single point on those. This sort of step missed our check against measurements. Against 6 measured barriers to the desorption of H₂ from Si, Ge and diamond, and of HCl and HBr from Ge, with zero-point terms added and the lowest of our mechanisms for each, r²SCAN+rVV10 was off by 0.33 eV on average (15% of their mean size), and too high in 4. On the same structures the error was 0.34 eV (15%) in HSE06-D3(BJ), 0.43 eV (19%) in rev-vdW-DF2, 0.49 eV (21%) in RPBE. Of 8 differences over 0.3 eV between those cases, r²SCAN+rVV10 had the right sign in 8, and was off by 0.63 eV (39%) on average. Most of the references rest on desorption peaks with an assumed prefactor, and are uncertain by about 15%. The largest misses, on diamond, are each for one mechanism. RPBE has no dispersion term, so can put a state that dispersion binds, as it does a large adsorbed molecule, far too high. The methods' agreement is therefore also counted without it. A value “on a cluster” is a hybrid's on the slab, corrected to the named method on a cluster that is cut from it, and so isn't independent of that hybrid's."], "members": [{"member": "at facing atoms of two dimer rows (Ge–CH₃ and Sn–H)", "r²SCAN+rVV10": 2.01, "HSE06-D3(BJ)": 2.18, "rev-vdW-DF2": 1.76, "RPBE": 1.93, "ωB97M-V on a cluster": 2.69}, {"member": "at neighbouring atoms of two dimers in one row (Ge–CH₃ and Sn–H)", "r²SCAN+rVV10": 2.23, "HSE06-D3(BJ)": 2.36, "rev-vdW-DF2": 1.94, "RPBE": 2.01, "ωB97M-V on a cluster": 2.68}, {"member": "at the two atoms of one dimer (Ge–CH₃ and Sn–H)", "note": "Its own record lists a doubt.", "r²SCAN+rVV10": 2.05, "HSE06-D3(BJ)": 2.1, "rev-vdW-DF2": 1.77, "RPBE": 1.82, "ωB97M-V on a cluster": 2.35}], "agreement": {"margin": 0.03, "all methods but RPBE and ωB97M-V on a cluster": {"on_each_member's_sign": {"agree": 3, "disagree": 0}, "on_each_pair's_order": {"agree": 2, "disagree": 1}}, "all methods": {"on_each_member's_sign": {"agree": 3, "disagree": 0}, "on_each_pair's_order": {"agree": 1, "disagree": 1, "too_close_to_tell": 1}}, "HSE06-D3(BJ) against r²SCAN+rVV10": {"on_each_member's_sign": {"agree": 3, "disagree": 0}, "on_each_pair's_order": {"agree": 2, "disagree": 1}, "mean_difference": 0.117, "mean_absolute_difference_as_percent_of_the_mean_size": 5.6, "mean_absolute_difference_in_changes_between_members_as_percent_of_their_mean_size": 54.5}, "rev-vdW-DF2 against r²SCAN+rVV10": {"on_each_member's_sign": {"agree": 3, "disagree": 0}, "on_each_pair's_order": {"agree": 2, "disagree": 0, "too_close_to_tell": 1}, "mean_difference": -0.273, "mean_absolute_difference_as_percent_of_the_mean_size": 13.0, "mean_absolute_difference_in_changes_between_members_as_percent_of_their_mean_size": 18.2}, "RPBE against r²SCAN+rVV10": {"on_each_member's_sign": {"agree": 3, "disagree": 0}, "on_each_pair's_order": {"agree": 2, "disagree": 1}, "mean_difference": -0.177, "mean_absolute_difference_as_percent_of_the_mean_size": 8.4, "mean_absolute_difference_in_changes_between_members_as_percent_of_their_mean_size": 68.2}, "ωB97M-V on a cluster against r²SCAN+rVV10": {"on_each_member's_sign": {"agree": 3, "disagree": 0}, "on_each_pair's_order": {"agree": 1, "disagree": 1, "too_close_to_tell": 1}, "mean_difference": 0.477, "mean_absolute_difference_as_percent_of_the_mean_size": 22.7, "mean_absolute_difference_in_changes_between_members_as_percent_of_their_mean_size": 172.7}}}, {"quantity": "the reaction energy, in eV", "methods_and_checks": ["Plane-wave PAW DFT on slabs in the DFT code, with no zero-point terms. A learned potential proposed the structures, r²SCAN+rVV10 converged them, and any other method is a single point on those. This sort of step missed our check against measurements. Against 6 measured barriers to the desorption of H₂ from Si, Ge and diamond, and of HCl and HBr from Ge, with zero-point terms added and the lowest of our mechanisms for each, r²SCAN+rVV10 was off by 0.33 eV on average (15% of their mean size), and too high in 4. On the same structures the error was 0.34 eV (15%) in HSE06-D3(BJ), 0.43 eV (19%) in rev-vdW-DF2, 0.49 eV (21%) in RPBE. Of 8 differences over 0.3 eV between those cases, r²SCAN+rVV10 had the right sign in 8, and was off by 0.63 eV (39%) on average. Most of the references rest on desorption peaks with an assumed prefactor, and are uncertain by about 15%. The largest misses, on diamond, are each for one mechanism. RPBE has no dispersion term, so can put a state that dispersion binds, as it does a large adsorbed molecule, far too high. The methods' agreement is therefore also counted without it. A value “on a cluster” is a hybrid's on the slab, corrected to the named method on a cluster that is cut from it, and so isn't independent of that hybrid's."], "members": [{"member": "at facing atoms of two dimer rows (Ge–CH₃ and Sn–H)", "r²SCAN+rVV10": 0.99, "HSE06-D3(BJ)": 1.07, "rev-vdW-DF2": 0.83, "RPBE": 0.52}, {"member": "at neighbouring atoms of two dimers in one row (Ge–CH₃ and Sn–H)", "r²SCAN+rVV10": 0.87, "HSE06-D3(BJ)": 0.91, "rev-vdW-DF2": 0.47, "RPBE": 0.17, "ωB97M-V on a cluster": 1.04}, {"member": "at the two atoms of one dimer (Ge–CH₃ and Sn–H)", "note": "Its own record lists a doubt.", "r²SCAN+rVV10": 0.67, "HSE06-D3(BJ)": 0.68, "rev-vdW-DF2": 0.3, "RPBE": -0.01, "ωB97M-V on a cluster": 0.82}], "agreement": {"margin": 0.03, "all methods but RPBE and ωB97M-V on a cluster": {"on_each_member's_sign": {"agree": 3, "disagree": 0}, "on_each_pair's_order": {"agree": 3, "disagree": 0}}, "all methods": {"on_each_member's_sign": {"agree": 2, "disagree": 0, "too_close_to_tell": 1}, "on_each_pair's_order": {"agree": 3, "disagree": 0}}, "HSE06-D3(BJ) against r²SCAN+rVV10": {"on_each_member's_sign": {"agree": 3, "disagree": 0}, "on_each_pair's_order": {"agree": 3, "disagree": 0}, "mean_difference": 0.0433, "mean_absolute_difference_as_percent_of_the_mean_size": 5.1, "mean_absolute_difference_in_changes_between_members_as_percent_of_their_mean_size": 21.9}, "rev-vdW-DF2 against r²SCAN+rVV10": {"on_each_member's_sign": {"agree": 3, "disagree": 0}, "on_each_pair's_order": {"agree": 3, "disagree": 0}, "mean_difference": -0.31, "mean_absolute_difference_as_percent_of_the_mean_size": 36.8, "mean_absolute_difference_in_changes_between_members_as_percent_of_their_mean_size": 75.0}, "RPBE against r²SCAN+rVV10": {"on_each_member's_sign": {"agree": 2, "disagree": 0, "too_close_to_tell": 1}, "on_each_pair's_order": {"agree": 3, "disagree": 0}, "mean_difference": -0.617, "mean_absolute_difference_as_percent_of_the_mean_size": 73.1, "mean_absolute_difference_in_changes_between_members_as_percent_of_their_mean_size": 71.9}, "ωB97M-V on a cluster against r²SCAN+rVV10": {"on_each_member's_sign": {"agree": 2, "disagree": 0}, "on_each_pair's_order": {"agree": 1, "disagree": 0}, "mean_difference": 0.16, "mean_absolute_difference_as_percent_of_the_mean_size": 20.8, "mean_absolute_difference_in_changes_between_members_as_percent_of_their_mean_size": 10.0}}}]}